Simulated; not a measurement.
{"series": "F on the dangling bonds in a stack of nitrided SiO₂ on 4H-SiC(11-20)", "what_changes": "the site", "about": "These values are gathered from the members' own records, and the series may have further members that aren't given here. A pair of members is compared in the methods that have both. The methods disagree on it if two put it in opposite orders, each by more than any stated margin, and it's otherwise too close to tell if one is within that margin. Signs are counted likewise. A percentage is null where the mean size is within the margin. Agreement between methods doesn't show that they're right.", "quantities": [{"quantity": "the binding energy against the free atoms or radicals, in eV, with the Fermi level at mid-gap in 4H-SiC", "methods_and_checks": ["Plane-wave PAW DFT, with waves that fade out about a cutoff of 510 eV and end at 561, the one k-point (¼, ¼, ¼) and 0.01 eV of Gaussian smearing. The meta-GGA r²SCAN and the screened hybrid HSE06 each relaxed all the atoms, at a fixed lattice. The learned potential PET-MAD proposed the forms. Each defect is in its lowest held charge, and a group such as OH is whole unless a note says otherwise. A layer's band edges are calculated apart, in the same functional on a k-mesh, and lined up by the potential at its inner atoms. They are the bulk material's, and lack a thin layer's confinement, though a monolayer's are those of the lone sheet. A crystal's have r²SCAN's shift from spin–orbit coupling, which nothing else has, and a glass's lie in the tails of its bands. Against 10 measured activation energies of H₂'s reaction with dangling bonds and of the H's loss, with zero-point terms, HSE06 was 0.35 eV off on average (16% of their size). That missed our marks, but beat predicting no change between like cases. The others' mean misses were: HISS 0.36 eV (17%), r²SCAN 0.39 eV (18%). At the Si and Ge of a channel, its barriers counted from H₂ in the gas were on average 0.33 eV too low (21%), and its energies to free an H atom 0.48 eV too high (18%). Some of the measured barriers count from H₂ dissolved in the oxide, which could move that first error by 0.1 eV (6%) either way. Those are all in Si, SiGe, SiC or SiO₂, and no other material's, passivant's or step's energy was checked. r²SCAN's anharmonic X–H stretches were on average 2.6% from 12 measured ones, some of them on free surfaces. That failed our check, as it did no better between like cases than predicting no change. Against 10 measured levels of dangling bonds at Si and SiC under SiO₂, HSE06 was 0.58 eV off on average (28% of the gap). That failed our check, as it did no better between like cases than predicting no change. On Si its +1/0 levels were on average 0.31 eV too low (28%), and its 0/−1 levels 0.13 eV too high (12%). On SiC those of a C adatom over a second-layer C, which may not be the measured centre, were 2.01 eV too high (62%). On the hollow site, which was tried afterwards, its +1/0 level was 0.43 eV too low (13%), and its 0/−1 level 0.92 eV too high (28%). Against 46 measured levels of main-group defects in bulk crystals, placed in the middle of such stacks' channels, HSE06 gave a value for 43, and was 0.13 eV off on average (7% of the gap). That missed our marks, but beat predicting no change between like cases. Against 24 measured levels of transition metals placed likewise, HSE06 was 0.18 eV off on average (13% of the gap). That passed our check. Against 9 measured levels in insulators, which are less surely assigned, HSE06 gave a value for 7, and was 0.54 eV off on average (8% of the insulator's calculated gap), mostly too low. That missed our marks, but beat predicting no change between like cases. Against 36 measured valence offsets at insulators, HSE06 was 0.73 eV off on average (36% of their size), mostly too low. That missed our marks, but beat predicting no change between like cases. HSE06's isotropic hyperfine couplings were a median of 22% from 9 measured ones. That missed our marks, but beat predicting no change between like cases."], "members": [{"member": "a dangling bond on Si, backed by two C and one N, at H162, 0.7 Å into the 4H-SiC from interface 1, 4H-SiC(11-20) under nitrided SiO₂", "note": "The stack was built round an H atom at this site, so a larger passivant may have less room than one that was there as the insulator grew.", "HSE06": 6.57, "HISS": 6.72, "r²SCAN": 6.75}, {"member": "a dangling bond on Si, backed by two C and one N, at H164, 0.7 Å into the 4H-SiC from interface 2, 4H-SiC(11-20) under nitrided SiO₂", "note": "The stack was built round an H atom at this site, so a larger passivant may have less room than one that was there as the insulator grew.", "HSE06": 6.47, "HISS": 6.62, "r²SCAN": 6.65}], "agreement": {"margin": 0.05, "all methods": {"on_each_member's_sign": {"agree": 2, "disagree": 0}, "on_each_pair's_order": {"agree": 1, "disagree": 0}}, "HISS against HSE06": {"on_each_member's_sign": {"agree": 2, "disagree": 0}, "on_each_pair's_order": {"agree": 1, "disagree": 0}, "mean_difference": 0.15, "mean_absolute_difference_as_percent_of_the_mean_size": 2.3, "mean_absolute_difference_in_changes_between_members_as_percent_of_their_mean_size": 0.0}, "r²SCAN against HSE06": {"on_each_member's_sign": {"agree": 2, "disagree": 0}, "on_each_pair's_order": {"agree": 1, "disagree": 0}, "mean_difference": 0.18, "mean_absolute_difference_as_percent_of_the_mean_size": 2.8, "mean_absolute_difference_in_changes_between_members_as_percent_of_their_mean_size": 0.0}}}, {"quantity": "the energy that passivation takes up, in eV, with atoms exchanged with their elements and the Fermi level at mid-gap in 4H-SiC", "methods_and_checks": ["Plane-wave PAW DFT, with waves that fade out about a cutoff of 510 eV and end at 561, the one k-point (¼, ¼, ¼) and 0.01 eV of Gaussian smearing. The meta-GGA r²SCAN and the screened hybrid HSE06 each relaxed all the atoms, at a fixed lattice. The learned potential PET-MAD proposed the forms. Each defect is in its lowest held charge, and a group such as OH is whole unless a note says otherwise. A layer's band edges are calculated apart, in the same functional on a k-mesh, and lined up by the potential at its inner atoms. They are the bulk material's, and lack a thin layer's confinement, though a monolayer's are those of the lone sheet. A crystal's have r²SCAN's shift from spin–orbit coupling, which nothing else has, and a glass's lie in the tails of its bands. Against 10 measured activation energies of H₂'s reaction with dangling bonds and of the H's loss, with zero-point terms, HSE06 was 0.35 eV off on average (16% of their size). That missed our marks, but beat predicting no change between like cases. The others' mean misses were: HISS 0.36 eV (17%), r²SCAN 0.39 eV (18%). At the Si and Ge of a channel, its barriers counted from H₂ in the gas were on average 0.33 eV too low (21%), and its energies to free an H atom 0.48 eV too high (18%). Some of the measured barriers count from H₂ dissolved in the oxide, which could move that first error by 0.1 eV (6%) either way. Those are all in Si, SiGe, SiC or SiO₂, and no other material's, passivant's or step's energy was checked. r²SCAN's anharmonic X–H stretches were on average 2.6% from 12 measured ones, some of them on free surfaces. That failed our check, as it did no better between like cases than predicting no change. Against 10 measured levels of dangling bonds at Si and SiC under SiO₂, HSE06 was 0.58 eV off on average (28% of the gap). That failed our check, as it did no better between like cases than predicting no change. On Si its +1/0 levels were on average 0.31 eV too low (28%), and its 0/−1 levels 0.13 eV too high (12%). On SiC those of a C adatom over a second-layer C, which may not be the measured centre, were 2.01 eV too high (62%). On the hollow site, which was tried afterwards, its +1/0 level was 0.43 eV too low (13%), and its 0/−1 level 0.92 eV too high (28%). Against 46 measured levels of main-group defects in bulk crystals, placed in the middle of such stacks' channels, HSE06 gave a value for 43, and was 0.13 eV off on average (7% of the gap). That missed our marks, but beat predicting no change between like cases. Against 24 measured levels of transition metals placed likewise, HSE06 was 0.18 eV off on average (13% of the gap). That passed our check. Against 9 measured levels in insulators, which are less surely assigned, HSE06 gave a value for 7, and was 0.54 eV off on average (8% of the insulator's calculated gap), mostly too low. That missed our marks, but beat predicting no change between like cases. Against 36 measured valence offsets at insulators, HSE06 was 0.73 eV off on average (36% of their size), mostly too low. That missed our marks, but beat predicting no change between like cases. HSE06's isotropic hyperfine couplings were a median of 22% from 9 measured ones. That missed our marks, but beat predicting no change between like cases."], "members": [{"member": "a dangling bond on Si, backed by two C and one N, at H162, 0.7 Å into the 4H-SiC from interface 1, 4H-SiC(11-20) under nitrided SiO₂", "note": "The stack was built round an H atom at this site, so a larger passivant may have less room than one that was there as the insulator grew.", "HSE06": -5.8, "HISS": -6.07, "r²SCAN": -5.89}, {"member": "a dangling bond on Si, backed by two C and one N, at H164, 0.7 Å into the 4H-SiC from interface 2, 4H-SiC(11-20) under nitrided SiO₂", "note": "The stack was built round an H atom at this site, so a larger passivant may have less room than one that was there as the insulator grew.", "HSE06": -5.69, "HISS": -5.97, "r²SCAN": -5.8}], "agreement": {"margin": 0.05, "all methods": {"on_each_member's_sign": {"agree": 2, "disagree": 0}, "on_each_pair's_order": {"agree": 1, "disagree": 0}}, "HISS against HSE06": {"on_each_member's_sign": {"agree": 2, "disagree": 0}, "on_each_pair's_order": {"agree": 1, "disagree": 0}, "mean_difference": -0.275, "mean_absolute_difference_as_percent_of_the_mean_size": 4.8, "mean_absolute_difference_in_changes_between_members_as_percent_of_their_mean_size": 9.1}, "r²SCAN against HSE06": {"on_each_member's_sign": {"agree": 2, "disagree": 0}, "on_each_pair's_order": {"agree": 1, "disagree": 0}, "mean_difference": -0.1, "mean_absolute_difference_as_percent_of_the_mean_size": 1.7, "mean_absolute_difference_in_changes_between_members_as_percent_of_their_mean_size": 18.2}}}]}